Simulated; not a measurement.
{"formula": "Ga3AlP4", "space_group": "I-42m", "property": "band gap", "method": {"name": "HSE06, without phonons or spin–orbit coupling, but for the values that name the coupling", "program": "dft", "known_error": "In our tests on 150 semiconductors to which it gave 1 to 4 eV, HSE06 missed the measured gap by 0.3 eV on average, and was up to about 1 eV too narrow in ionic ones."}, "notes": ["HSE06's band edges were sought on its k-mesh, at points where the ground state's bands lie at or near their edges, and where its own levels pointed to a narrower gap. So a place that symmetry doesn't fix is usually taken from those bands, and is only rough.", "Coordinates of k are in the reciprocal axes of the conventional cell."], "values": {"band_gap_eV": 2.28, "gap_type": "indirect, but nearly direct", "valence_top_at": "Γ", "conduction_bottom_at": "near k = (0.1, 0, 1)", "least_direct_gap_eV": 2.3, "least_direct_gap_at": "Γ", "band_gap_with_spin_orbit_eV": 2.25}, "structure": {"cell": {"a": 5.459, "c": 10.918}, "sites": [["Ga", "2a", 0, 0, 0], ["Ga", "4d", 0, 0.5, 0.25], ["Al", "2b", 0, 0, 0.5], ["P", "8i", 0.2502, 0.2502, 0.375]], "relaxed_in": "r²SCAN", "starting_structure": "a calculated one from the Alexandria database"}, "ground_state": {"method": "r²SCAN", "program": "dft", "energy_above_hull_meV_per_atom": 3, "band_gap_eV": 1.89, "magnetic_order": "none"}, "notes_on_the_results": {"notes": ["The gap with spin–orbit coupling is HSE06's, less the 0.03 eV that the coupling takes from the gap in r²SCAN on this structure."]}, "run_times": {"this_property": ["HSE06 single point with band energies (8 atoms, 75 k-points, bands at 3 k-points): 30 s on 16 vCPUs (AMD EPYC).", "r²SCAN+SOC single point with band energies (8 atoms, 75 k-points, with a search for the band edges): 42 s on 16 vCPUs (AMD EPYC).", "Together these used 19 vCPU-minutes.", "Of these, the runs added for a study of the band edges with spin–orbit coupling used 11 vCPU-minutes."]}}